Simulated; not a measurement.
{"property": "binding of a point defect to a dislocation", "host": "GaN", "host_structure": "wurtzite", "dislocation": "threading mixed (a+c) dislocation", "burgers_vector": "1/3⟨11-23⟩, 6.08 Å long", "line": "[0001]", "glide_plane": "{1-100}", "form": "a bonding from a further search, split or spread over 8 Å", "defect": "interstitial H", "series": ["Interstitials at the threading mixed (a+c) dislocation in GaN, by defect", "Interstitial H at the dislocations of GaN, by dislocation"], "definition": "The defect's energy in the perfect crystal less that at its best place found at the core, each over the same cell without it, so that a positive value means attraction. The defect is defined by the atoms added and removed, and may take any shape. The main value has the Fermi level at the middle of each method's own gap, and on each side the charge that HSE06 makes stable there, among those found. The cores' own bands keep their filling.", "cell": "A periodic cell of 672 atoms, 10.4 Å long along the line, has two straight dislocations of opposite sign. Each lies 17 Å from the nearest other, and the cell was strained to cancel its mean stress, except along the line. One dislocation takes the defect.", "method": "Plane-wave PAW DFT in our DFT code, at 0 K, with no vibrations or spin–orbit coupling. Every run has a cutoff of 330 eV (the middle of its fade, and below the program's default for many elements) and Gaussian smearing of 0.01 eV. r²SCAN relaxed the structures, at its own lattice. The values in HSE06 and a dielectric-dependent r²SCAN hybrid (18.4% exact exchange, which is 1/ε∞ in r²SCAN) are single points on those. Each supercell's energy follows our DFT code's search for lower electronic states, magnetic ones included. The reference is a perfect supercell of 672 atoms with the same length along the line. Forces are under 0.02 eV/Å, at the k-point (¼, ¼, ¼). Charged cells have Kumagai and Oba's correction, with r²SCAN's static permittivity (a mean of 9.9), and the two cells are aligned by the potential at the atoms farthest from the cores. A charge counts only where our own test finds its carriers bound to the defect, and not spread through the cell or along a core. A carrier that only a hybrid's own relaxation would trap is missed.", "search": "At the core the learned potential PET-MAD made 96 relaxations, from unlike hollows and other places and from random leaps. At each charge of the main search another learned potential relaxed 76 starts. DFT relaxed 23 structures: the lowest of those, and at other charges its own lowest and some with a bond opened. The perfect crystal was searched likewise, with 11 in DFT.", "known_errors": "This kind of calculation missed its small check against measurements. In Si, r²SCAN binds neutral O 44% and neutral B 90% more strongly than measured, and neutral Au 53% more weakly, though measurements average over sites. A weaker check of sites, mostly against images of nitride alloys, passed with 9 of 10: in eight cases in GaN, AlN and diamond (four from one experiment) r²SCAN puts the solute on the observed side of the core, as its size alone would, and in GaN it picks the dislocation that gathers more Al, but not the one that gathers more Mg. Binding energies in other hosts, and the charge levels, are unchecked. In 15 repeats, a cell with 1.8 times the atoms changed r²SCAN's binding by 0.025 eV (3%) on average, and by up to 0.08 eV (20%) for a charged dopant in GaAs. In 5, a longer line changed it by 0.016 eV (1%) on average. In 29 random cases, two searches from different seeds, one twice as wide and neither with exchanges of atoms, gave main values within 0.05 eV in 25. For a vacancy and an interstitial in SiC they differed by 0.6 and 0.7 eV (19 and 66%). In 6 cases the energy at some charge differed by over 0.1 eV, so the other charges and the levels are less sure. On 67 bindings in 14 semiconductors, r²SCAN in VASP differed by 0.024 eV (2%) on average, and at most by 0.18 eV (43%), for Cu in InP. That leaves out five in which VASP ended in another spin state, and those in which it gave no value. In 58 tests of r²SCAN, PBEsol and RPBE on small cells, these settings gave forces within 0.5% of those at 600 eV with the default cores.", "charge": {"at_the_core": 1, "in_the_perfect_crystal": 1}, "binding_energy_eV": {"r²SCAN": 2.32, "HSE06": 2.39, "dielectric-dependent r²SCAN hybrid": 2.51}, "by_charge": {"+3": {"r²SCAN at the core": "leaves holes in a band", "r²SCAN in the perfect crystal": "leaves holes in a band"}, "+1": {"r²SCAN at the core": "1 N at 1.02 Å, 0.0 μB", "r²SCAN in the perfect crystal": "1 N at 1.01 Å, 0.0 μB", "binding_eV": {"r²SCAN": 2.32, "HSE06": 2.39}}, "0": {"r²SCAN at the core": "1 N at 1.02 Å, 1.0 μB", "r²SCAN in the perfect crystal": "3 Ga + 6 N at 2.01–2.40 Å, 1.0 μB, and metastable, as freeing carriers to a band gains 0.58 eV"}, "−1": {"r²SCAN at the core": "1 N at 1.04 Å, 0.0 μB", "r²SCAN in the perfect crystal": "3 Ga at 1.82 Å, 0.0 μB", "binding_eV": {"r²SCAN": 3.45, "HSE06": 3.64}}, "−2": {"r²SCAN at the core": "1 N at 1.03 Å, 1.0 μB, but not stable while the clean core is neutral, so the core itself may hold these carriers", "r²SCAN in the perfect crystal": "not calculated"}, "−3": {"r²SCAN at the core": "1 N at 1.04 Å, 0.0 μB, but not stable while the clean core is neutral, so the core itself may hold these carriers", "r²SCAN in the perfect crystal": "not calculated"}}, "charge_levels": {"about": "Transitions between the charges that count, in eV above the perfect crystal's valence edge, so with no shallow, hydrogen-like ones. HSE06 has only the charges that r²SCAN makes stable in or near its gap, at the core or in the crystal. The core's are given only within the window in which the clean core stays neutral, as judged by the clean array's bands and by opening or forming a bond to trap two carriers, with like trials of one.", "r²SCAN": {"crystal's_gap": 2.37, "in_the_perfect_crystal": {"+1/−1": 2.22}, "at_the_core": {"+1/−1": 1.66}}, "HSE06": {"crystal's_gap": 3.21, "in_the_perfect_crystal": {"+1/−1": 2.83}, "at_the_core": {"+1/−1": 2.2}}}, "by_place": {"about": "r²SCAN's binding at each unlike place that it relaxed, with the charge +1 there and in the perfect crystal.", "columns": ["x from the core's middle (Å)", "y", "the clean site's volume (% over the crystal's)", "nearest atoms", "binding (eV)"], "rows": [[-0.8, -3.1, 9.8, "1 N at 1.02 Å", 2.32], [0.3, 3.6, -2.7, "1 N at 1.02 Å", 2.25], [0.8, -3.4, 10.7, "1 N at 1.02 Å", 2.07], [0.0, -3.6, 11.7, "1 N at 1.04 Å", 1.94], [-1.1, 0.6, -0.8, "1 N at 1.02 Å", 1.91]]}, "structures_in_r²SCAN": {"about": "Of the main states. Atoms are given in Å from the guest, with z along the line, and at the core y normal to {1-100}. The crystal's nearest neighbours are 1.95 Å apart. An interstitial's clean site is the six nearest atoms of the clean cell. A Löwdin charge depends on its basis, and suits only a comparison of the two places.", "clean_core": {"period_ang": 5.18, "in_5.18_ang_of_line": {"rings_of_3_4_5_or_7_atoms": {"4": 2}, "atoms_without_their_four_usual_neighbours": {"Ga bonded to 3 N": 2, "N bonded to 3 Ga": 2}}, "shortest_and_longest_bonds_ang": {"Ga–N": [1.84, 2.31]}, "least_and_greatest_bond_angle_deg": [81, 143]}, "at_the_core": {"ang_from_the_core's_middle": 3.2, "side": "away from the extra half-plane (stretched)", "clean_site's_Voronoi_volume_percent_over_the_crystal's": 9.8, "electron's_potential_energy_at_the_clean_site_over_the_far_atoms'_eV": -0.02, "nearest_atoms": "1 N at 1.02 Å", "host_atoms_that_moved_over_0.3_bonds": 1, "Lowdin_charge_e": 0.27, "moment_added_to_the_cell_muB": 0.0, "charge_correction_eV": 0.05, "atoms": ["H 0.00 0.00 0.00", "N -0.93 0.24 -0.33", "Ga -0.72 0.18 -2.23", "Ga -1.13 2.12 0.06", "N 1.20 -0.74 -1.98", "Ga -2.28 -0.86 0.51", "Ga 1.79 -1.08 1.50", "N -1.09 1.88 2.02", "N 1.33 -2.68 0.56", "Ga -0.62 0.11 3.14", "Ga 3.10 0.10 -0.90", "N 0.22 3.13 -0.80", "Ga 1.21 -2.65 -1.43", "N 3.19 0.09 1.06", "N -2.01 -2.75 0.08", "N -2.16 -0.91 2.47"]}, "in_the_perfect_crystal": {"nearest_atoms": "1 N at 1.01 Å", "host_atoms_that_moved_over_0.3_bonds": 1, "Lowdin_charge_e": 0.24, "moment_added_to_the_cell_muB": 0.0, "charge_correction_eV": 0.06, "atoms": ["H 0.00 0.00 0.00", "N 0.00 -0.01 1.01", "Ga 0.00 -0.01 -1.92", "Ga -1.65 0.95 1.45", "Ga 1.65 0.94 1.45", "Ga 0.00 -1.91 1.45", "N -1.62 0.93 -1.90", "N 1.63 0.93 -1.90", "N 0.00 -1.89 -1.90", "N -1.59 2.74 0.74", "N 1.60 2.74 0.74", "N -3.18 0.00 0.74", "N 3.18 0.00 0.74", "N -1.58 -2.76 0.74", "N 1.59 -2.76 0.74", "Ga -1.59 2.76 -1.21", "Ga 1.60 2.76 -1.21", "Ga -3.19 -0.01 -1.21", "Ga 3.20 -0.01 -1.21", "Ga -1.60 -2.77 -1.21", "Ga 1.61 -2.77 -1.21"]}}, "run_times": ["r²SCAN relaxation of the host alone in the dipole's cell, with a search for lower electronic states, in our DFT code (672 atoms): 1,044 s on 32 vCPUs (AMD EPYC).", "a search of a defect's sites and shapes, with the learned potential PET-MAD, 2 runs (672 atoms): 512 to 763 s each on 16 vCPUs (AMD EPYC).", "r²SCAN relaxation of the defect in the dipole's cell, with a search for lower electronic states, in our DFT code, 23 runs (673 atoms): 937 to 6,272 s each on 32 vCPUs (AMD EPYC, Intel Xeon).", "relaxations with a learned potential, and not DFT, 11 runs (673 atoms): 8 to 45 s each on one shared H100.", "r²SCAN relaxation of the host after the guest has left, in the dipole's cell, with a search for lower electronic states, in our DFT code, 6 runs (672 atoms): 900 to 2,500 s each on 32 vCPUs (AMD EPYC, Intel Xeon).", "HSE06 single point of the defect in the dipole's cell, with a search for lower electronic states, in our DFT code, 4 runs (673 atoms): 84 to 88 s each on one H100.", "HSE06 single point of the host alone in the dipole's cell, with a search for lower electronic states, in our DFT code (672 atoms): 86 s on one H100.", "r²SCAN relaxation of carriers that the clean core traps, in the dipole's cell, with a search for lower electronic states, in our DFT code, 10 runs (672 atoms): 954 to 6,471 s each on 32 vCPUs (AMD EPYC, Intel Xeon).", "HSE06 single point of carriers that the clean core traps, in the dipole's cell, with a search for lower electronic states, in our DFT code, which lacked memory, which ended unfinished: 1,293 s on 60 vCPUs (Intel Xeon).", "HSE06 single point of carriers that the clean core traps, in the dipole's cell, with a search for lower electronic states, in our DFT code (672 atoms): 4,823 s on 32 vCPUs (Intel Xeon).", "dielectric-dependent r²SCAN hybrid single point of the defect in the dipole's cell, with a search for lower electronic states, in our DFT code (673 atoms): 109 s on one H100.", "dielectric-dependent r²SCAN hybrid single point of the host alone in the dipole's cell, with a search for lower electronic states, in our DFT code (672 atoms): 103 s on one H200.", "r²SCAN relaxation of the host alone in the perfect supercell, with a search for lower electronic states, in our DFT code (672 atoms): 531 s on 32 vCPUs (AMD EPYC).", "r²SCAN relaxation of the defect in the perfect supercell, with a search for lower electronic states, in our DFT code, 11 runs (673 atoms): 740 to 2,528 s each on 32 vCPUs (AMD EPYC).", "HSE06 single point of the defect in the perfect supercell, with a search for lower electronic states, in our DFT code, 2 runs (673 atoms): 87 to 92 s each on one H100.", "HSE06 single point of the host alone in the perfect supercell, with a search for lower electronic states, in our DFT code (672 atoms): 81 s on one H100.", "dielectric-dependent r²SCAN hybrid single point of the defect in the perfect supercell, with a search for lower electronic states, in our DFT code (673 atoms): 100 s on one H200.", "dielectric-dependent r²SCAN hybrid single point of the host alone in the perfect supercell, with a search for lower electronic states, in our DFT code (672 atoms): 99 s on one H200."]}